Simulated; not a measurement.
{"formula": "Na3Ca2TcO6", "space_group": "C2/m", "property": "relaxed structure and formation energy", "method": {"name": "r²SCAN", "program": "dft", "known_error": "On oxides and halides in our tests, it missed measured formation enthalpies by 0.07 eV per atom and volumes by 1% on average. Its competing phases and elements may have used any of our builds. Put on one zero, their energies agreed within 0.13 meV per atom in nine of ten, but about one magnetic run in fifty ended in another state."}, "notes": ["A learned potential took the relaxation's first steps, and DFT finished it. No distortion of lower symmetry was looked for, except any that an order of spins or orbitals brings, so the crystal may be unstable against one.", "The hull is built from a list of measured and predicted phases of these elements, in the same method. Most of those were relaxed by a learned potential and then loosely by DFT, which in a few left the potential's cell as it was.", "In our tests the cohesive energies of 22 transition metals missed by 0.4 eV per atom on average, and a compound carries its elements' errors in proportion.", "The density takes Tc's mass number as 98.", "A label such as Na1 counts that element's sites, in the structure's order.", "The formation energy is relative to bcc Na, fcc Ca, hcp Tc and O₂ molecules.", "Our list of phases has no other structure of this formula, so none was compared.", "Technetium has no stable isotope, so this crystal is radioactive.", "r²SCAN can choose the wrong magnetic order, or give one to a crystal that really has none."], "caution": "Some of these results are doubtful; see the notes after them.", "structure": {"cell": {"a": 5.665, "b": 9.836, "c": 5.725, "beta": 109.38}, "sites": [["Na", "2a", 0, 0, 0], ["Na", "4g", 0, 0.3376, 0], ["Ca", "4h", 0, 0.168, 0.5], ["Tc", "2d", 0, 0.5, 0.5], ["O", "4i", 0.2821, 0, 0.7042], ["O", "8j", 0.2179, 0.3539, 0.7146]], "relaxed_in": "r²SCAN", "before_relaxation": {"source": "a calculated one from the Alexandria database", "space_group": "C2/m", "cell": {"a": 5.727, "b": 9.938, "c": 5.817, "beta": 109.32}, "sites": [["Na", "2a", 0, 0, 0], ["Na", "4g", 0, 0.3396, 0], ["Ca", "4h", 0, 0.1676, 0.5], ["Tc", "2d", 0, 0.5, 0.5], ["O", "4i", 0.2784, 0, 0.7044], ["O", "8j", 0.2167, 0.3541, 0.7128]]}}, "values": {"formation_energy_eV_per_atom": -2.264, "energy_above_hull_meV_per_atom": 1, "cohesive_energy_eV_per_atom": 4.82, "band_gap_eV": 0.38, "gap_is_direct": false, "least_direct_gap_eV": 0.4, "density_g_per_cm3": 3.79, "volume_Å3_per_atom": 12.54, "magnetic_order": "ferromagnetic", "kind_of_order_is_decided_in_this_method": false, "net_moment_μB_per_formula_unit": 2.0, "dimensions_of_bonding": 3, "is_polar": false, "nearest_neighbours_Å": {"Tc–O": 1.96, "Ca–O": 2.32, "Na–O": 2.36}, "neighbours": {"Na1": "6 O (4 at 2.36 and 2 at 2.69 Å) [NaO₆ octahedron, uneven bonds, angles 75 to 105°]", "Na2": "6 O (4 at 2.36 and 2 at 2.65 Å) [NaO₆ octahedron, uneven bonds, angles 74 to 100°]", "Ca": "6 O (2 at 2.32 and 4 at 2.33 Å) [CaO₆ octahedron, angles 74 to 98°]", "Tc": "6 O (2 at 1.96 and 4 at 2.02 Å) [TcO₆ octahedron]", "O1": "1 Tc at 1.96 Å, 2 Ca at 2.33 Å and 3 Na (2 at 2.36 and 1 at 2.69 Å)", "O2": "1 Tc at 2.02 Å, 2 Ca at 2.32 and 2.33 Å and 3 Na (2 at 2.36 and 1 at 2.65 Å)"}, "shortest_distances_of_other_pairs_Å": {"Na–Na": 3.2, "Ca–Ca": 3.26, "Ca–Tc": 3.27, "Na–Tc": 3.28, "Na–Ca": 3.29}, "lowest_mixture_of_other_formulas": [{"formula": "Na4TcO5", "space_group": "P-1", "share_of_atoms": 0.417, "formation_energy_eV_per_atom": -1.772, "structure_is_by_analogy": true}, {"formula": "CaO", "space_group": "Fm-3m", "share_of_atoms": 0.333, "formation_energy_eV_per_atom": -3.219, "structure_is_from": "the Materials Project"}, {"formula": "Na2TcO3", "space_group": "C2/m", "share_of_atoms": 0.25, "formation_energy_eV_per_atom": -1.815, "structure_is_by_analogy": true}], "energy_above_that_mixture_meV_per_atom": 1}, "notes_on_the_results": {"notes": ["Through its 6 O, each Na shares edges with 6 Na, 4 Ca and 2 Tc, and corners with 4 Ca and 2 Tc. Through its 6 O, Ca shares edges with 6 Na, 3 Ca and 3 Tc, and corners with 6 Na. Through its 6 O, Tc shares edges with 6 Na and 6 Ca, and corners with 6 Na.", "The magnetic order is undecided, since the lowest states are too close to rank with confidence.", "The gap depends on the order: in r²SCAN and on the same k-points, another state, with opposed spins and no net moment, has a gap that is 0.13 eV wider.", "A distortion to a lower symmetry shifts atoms by up to 0.04 Å, which is averaged out in the structure that is given. Before that averaging, Tc has 6 O (2 at 1.96, 2 at 1.98 and 2 at 2.07 Å).", "The band gap is indirect, from the zone-boundary point k = (0.5, 0.5, 0) to a point near k = (0.33, 0.27, −0.12). Both edges of the gap belong to the majority spin. The least direct gap within one spin lies at the zone-boundary point k = (0.5, 0.5, 0). Here k is in the reciprocal axes of the conventional cell.", "Without a U, the gap in r²SCAN of a compound with moments on an open d shell can be several times too narrow."]}, "run_times": {"relaxation_and_ground_state": ["The learned potential PET-MAD, first guess at the structure, which DFT may not use (12 atoms): 10 s on 4 vCPUs (AMD EPYC).", "r²SCAN single point, 2 runs (12 atoms): 18 s (4×4×4 k-mesh, spin-polarised) and 30 s (192 k-points, light settings) on 4 vCPUs.", "r²SCAN single point, 12 runs (spin-polarised): from 6 s (12 atoms, 192 k-points, light settings) to 43 s (24 atoms, 96 k-points, light settings) on 16 vCPUs, summing to 3.2 min.", "r²SCAN relaxation, 2 runs (spin-polarised): 20 s (12 atoms, 294 k-points, 6 steps) and 47 s (24 atoms, 75 k-points, 7 steps) on 16 vCPUs (AMD EPYC).", "r²SCAN single point with band energies, 3 runs (12 atoms, 294 k-points, spin-polarised): from 14 s (bands at 17 k-points) to 27 s (bands at 482 k-points) on 16 vCPUs (AMD EPYC), summing to 58 s.", "Together these used 89 vCPU-minutes."]}}